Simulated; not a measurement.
{"formula": "Pb2Sn3Se6", "space_group": "C2/m", "property": "orbital make-up of the electronic states", "method": {"name": "r²SCAN+rVV10, with Löwdin's projections of the states", "program": "our DFT code", "known_error": "In our tests on 61 crystals, our DFT code and VASP agreed within 0.05 eV on a centre and 1 point on a share nine times in ten, but another choice of orbitals often changes a share by 10 to 60% of itself, and typically moves a centre by 0.1 eV, or by 0.3 for an early metal's d and 0.7 for a metal's p."}, "notes": ["Our DFT code projects the states on free atoms' orbitals, made orthogonal by Löwdin's method, and our own script averages over energy, so counts and shares are approximate.", "A shell's centre is the mean energy of the middle 80% of its filled states, over all its element's atoms, and its marks are the means around their 10% and 90% points. Its count includes its share of the bonds, so a formally empty shell has one too.", "Energies are from the Fermi level, and states are counted down to −17 eV. A shell may have gaps between its marks, so its centre is a mean and needn't be a level. Weight in a distant band can pull a mark far out, and the centre too.", "Densities of states are of both spins, and are converged to about 5%, except beside narrow peaks and in dips. Those at the Fermi level are averaged over about 0.1 eV, so beside a steep edge they take in its tail.", "The rest of the states lies in shells that aren't named, such as most elements' outer s, or in no orbital, as between the atoms.", "These states are calculated without spin–orbit coupling, which would split Pb 6p, Se 4p and Sn 5p."], "caution": "The crystal's structure or ground state is in some doubt; see the notes after the results.", "structure": {"cell": {"a": 7.392, "b": 12.158, "c": 7.453, "beta": 107.66}, "sites": [["Pb", "4g", 0, 0.1684, 0], ["Sn", "2c", 0, 0, 0.5], ["Sn", "4h", 0, 0.3302, 0.5], ["Se", "4i", 0.2171, 0, 0.2531], ["Se", "8j", 0.2254, 0.1587, 0.7213]], "relaxed_in": "r²SCAN+rVV10", "starting_structure": "a calculated one from the Alexandria database"}, "values": {"filled_shells": {"Pb 6s": {"electrons_per_atom": 1.9, "centre_eV": -7.83, "lower_mark_eV": -9.9, "upper_mark_eV": -2.2}, "Pb 6p": {"electrons_per_atom": 1.7, "centre_eV": null, "lower_mark_eV": null, "upper_mark_eV": -1.1}, "Sn 5s": {"electrons_per_atom": 1.7, "centre_eV": -6.33, "lower_mark_eV": -10.3, "upper_mark_eV": -0.7}, "Sn 5p": {"electrons_per_atom": 1.8, "centre_eV": null, "lower_mark_eV": null, "upper_mark_eV": -2.1}, "Se 4p": {"electrons_per_atom": 4.5, "centre_eV": -2.92, "lower_mark_eV": -6.2, "upper_mark_eV": -1.1}}, "states_at_the_fermi_level_per_eV_per_atom": 0.15, "mean_states_per_eV_per_atom_in_ranges_from_the_fermi_level": {"−1.5 to 0 eV": 0.34, "−0.3 to 0 eV": 0.22, "0 to 0.3 eV": 0.22, "0 to 1.5 eV": 0.16}, "shares_at_the_fermi_level_percent": {"Se 4p": 59, "Sn 5s": 26, "Pb 6p": 7, "Sn 5p": 3, "Pb 6s": 2, "the rest": 4}, "states_at_the_fermi_level_per_eV_per_atom_of_its_element": {"Pb 6s": 0.015, "Pb 6p": 0.056, "Sn 5s": 0.14, "Sn 5p": 0.018, "Se 4p": 0.16}}, "ground_state": {"method": "r²SCAN+rVV10", "program": "our DFT code", "energy_above_hull_meV_per_atom": 68, "magnetic_order": "none"}, "notes_on_the_results": {"notes": ["Part of Pb 6p lies far down, among the s bands, which pull its lower mark down to −12.8 eV, and can pull its centre too, which comes out at −4.19 eV, so neither is given as a value.", "Part of Sn 5p lies far down, among the s bands, which pull its lower mark down to −13.4 eV, and can pull its centre too, which comes out at −4.86 eV, so neither is given as a value.", "Within 1.5 eV of the Fermi level the density of states, per eV and atom and averaged over about 0.1 eV, is highest (0.53) at the lower end of that range. Within 1.5 eV of the Fermi level it is lowest (0.002) at +0.90 eV.", "The remaining notes are on the crystal's structure and ground state.", "The ground state's bands, in r²SCAN+rVV10, touch or overlap only slightly, and that functional can close a real gap."]}, "run_times": {"this_property": ["Our DFT code, r²SCAN+rVV10 single point with density of states (11 atoms, 180 k-points, 1,210-point k-mesh for the density of states): 66 s on 16 vCPUs (Intel Xeon)."]}}